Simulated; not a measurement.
{"formula": "Hf5In4Al", "space_group": "P4/mmm", "property": "electric field gradients and quadrupole couplings", "method": {"name": "r²SCAN", "program": "dft", "known_error": "In our tests on 74 crystals, 83 quadrupole couplings of various elements lay typically 10% from the measured ones, and within 25% four times in five, though small ones can be far off."}, "notes": ["The gradients are for atoms at rest. Vzz is the tensor's principal value of largest size. A coupling is the size of eQVzz/h, for the isotope's tabulated quadrupole moment Q (Stone, IAEA, INDC(NDS)-0833, 2021). A site's number counts its element's sites in the structure's order.", "Spin–orbit coupling is left out, which can move the gradients at and beside Hf and In. In our tests it moved some heavy elements' by next to nothing, and Bi's in Bi₂Se₃ by over half."], "structure": {"cell": {"a": 3.079, "c": 21.94}, "sites": [["Hf", "1a", 0, 0, 0], ["Hf", "2g", 0, 0, 0.2031], ["Hf", "2g", 0, 0, 0.4104], ["In", "2h", 0.5, 0.5, 0.1018], ["In", "2h", 0.5, 0.5, 0.3058], ["Al", "1d", 0.5, 0.5, 0.5]], "relaxed_in": "r²SCAN", "starting_structure": "a calculated one from the Alexandria database"}, "values": {"sites": {"Hf1": {"Vzz_1e21_V_per_m2": 16.4, "asymmetry": 0.0, "isotope": "177Hf", "quadrupole_coupling_size_MHz": 1335, "highest_NQR_line_MHz": 286}, "Hf2": {"Vzz_1e21_V_per_m2": 15.7, "asymmetry": 0.0, "isotope": "177Hf", "quadrupole_coupling_size_MHz": 1281, "highest_NQR_line_MHz": 274}, "Hf3": {"Vzz_1e21_V_per_m2": 12.6, "asymmetry": 0.0, "isotope": "177Hf", "quadrupole_coupling_size_MHz": 1023, "highest_NQR_line_MHz": 219}, "In1": {"Vzz_1e21_V_per_m2": -13.8, "asymmetry": 0.0, "isotope": "115In", "quadrupole_coupling_size_MHz": 257, "highest_NQR_line_MHz": 42.8}, "In2": {"Vzz_1e21_V_per_m2": -13.8, "asymmetry": 0.0, "isotope": "115In", "quadrupole_coupling_size_MHz": 257, "highest_NQR_line_MHz": 42.8}, "Al": {"Vzz_1e21_V_per_m2": -2.79, "asymmetry": 0.0, "Vzz_axis": "along c", "isotope": "27Al", "quadrupole_coupling_size_MHz": 9.89, "highest_NQR_line_MHz": 2.97}}}, "ground_state": {"method": "r²SCAN", "program": "dft", "energy_above_hull_meV_per_atom": 14, "magnetic_order": "none"}, "notes_on_the_results": {"notes": ["By Löwdin's projections, Al's p orbital along the axis of Vzz holds 0.92 electrons, and the two across it 0.72 each on average. These counts move charge from anions to cations, so they compare only between sites with like neighbours, and to about 0.03 electron. In our tests such counts followed large changes of a gradient, but not always those of about 10%.", "At Hf1, Hf2, Hf3, In1 and In2, a coarser mesh of k-points may change the gradient by up to a quarter, or by 0.04 × 10²¹ V/m² where it is small."]}, "run_times": {"this_property": ["r²SCAN single point with electric field gradients (10 atoms, 2,028 k-points): 18 s on 16 vCPUs (AMD EPYC).", "r²SCAN single point with electric field gradients (10 atoms, 900 k-points): 42 s on 4 vCPUs (AMD EPYC).", "r²SCAN single point (10 atoms, 512 k-points): 48 s on 4 vCPUs (AMD EPYC).", "Together these used 11 vCPU-minutes."]}}